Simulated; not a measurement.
{"formula": "Ag3Mg2F7", "space_group": "I4/mmm", "property": "phonon spectrum", "method": {"name": "harmonic phonons by finite displacements in r²SCAN", "program": "Our DFT code for the forces and phonopy 4.13 for the interpolation, with our own scripts for the force constants and sums", "known_error": "In our tests of r²SCAN, 11 of 136 crystals with a measured structure had an imaginary mode, and in 7 crystals whose lowest mode was at 20i to 73i cm⁻¹, VASP's lay within 9 cm⁻¹ of it."}, "notes": ["The force constants are from frozen waves at 4 distinct wavevectors, on a superlattice that is at least 7 Å across.", "The LO–TO splitting is from Born charges and ε∞ found by perturbation theory in our DFT code with r²SCAN.", "The optical frequencies at Γ are without the shift of the longitudinal modes.", "The zone's boundary is listed only where a wave doubles the cell.", "The dispersion's lines are in the reciprocal axes of the conventional cell, and run from Γ up to the wave that doubles the primitive cell. A point with * is interpolated, which is least sure for the lowest branches, and can make a real mode imaginary. At ζ = 0 the longitudinal modes have their shift for that direction. On a superlattice under 10 Å across, a low mode with * can be off by half or more, as one was in our test of HfVGe.", "A negative frequency is an imaginary one.", "Wavevectors q are in the reciprocal axes of the conventional cell.", "The remaining notes are on the crystal's structure and ground state.", "r²SCAN puts Cu's and Ag's filled d levels too high, so such a compound's gap is typically 1 to 2 eV too narrow, and can close."], "caution": "Some of these results are doubtful; see the notes after them.", "structure": {"cell": {"a": 3.895, "c": 20.02}, "sites": [["Ag", "2a", 0, 0, 0], ["Ag", "4e", 0, 0, 0.189], ["Mg", "4e", 0, 0, 0.4015], ["F", "2b", 0, 0, 0.5], ["F", "4e", 0, 0, 0.3032], ["F", "8g", 0, 0.5, 0.097]], "relaxed_in": "r²SCAN", "starting_structure": "a calculated one from the Alexandria database"}, "values": {"has_imaginary_modes": true, "most_imaginary_frequency_cm-1": -108, "most_imaginary_at": "q = (1/2, 1/2, 0)", "highest_frequency_cm-1": 600, "optical_frequencies_at_gamma_cm-1": [38, 38, 48, 48, 72, 72, 93, 97, 97, 111, 120, 120, 120, 120, 142, 149, 151, 158, 158, 209, 249, 249, 264, 264, 307, 357, 434, 496, 504, 554, 554, 555, 555], "highest_longitudinal_frequency_at_gamma_cm-1": 600, "frequencies_at_zone_boundary_cm-1": {"q = (1/2, 1/2, 0)": [-108, -106, -93, -92, 23, 49, 57, 58, 59, 60, 62, 62, 62, 91, 94, 148, 161, 209, 217, 238, 258, 260, 281, 293, 304, 379, 420, 420, 423, 423, 428, 428, 435, 479, 530, 545], "q = (1/2, 0, 1/2)": [-84, 44, 45, 54, 55, 62, 65, 65, 75, 81, 84, 92, 97, 126, 142, 143, 170, 171, 175, 187, 218, 230, 238, 243, 266, 283, 322, 386, 431, 446, 461, 475, 499, 521, 553, 553], "q = (0, 0, 1)": [10, 10, 35, 35, 52, 52, 74, 78, 80, 80, 87, 87, 109, 117, 117, 121, 121, 149, 151, 151, 162, 162, 231, 248, 248, 264, 264, 345, 377, 424, 515, 554, 554, 555, 555, 556]}, "dispersion_cm-1": {"(ζ, 0, 0)": {"ζ = 0": [0, 0, 0, 38, 38, 48, 50, 72, 93, 97, 97, 111, 120, 120, 120, 120, 136, 142, 149, 151, 158, 161, 209, 249, 249, 263, 307, 333, 357, 434, 496, 504, 554, 554, 555, 600], "ζ = 1/2*": [-84, 44, 45, 54, 54, 57, 62, 72, 75, 83, 83, 92, 97, 133, 136, 142, 170, 172, 175, 187, 218, 230, 238, 243, 266, 283, 323, 386, 435, 441, 464, 474, 499, 521, 553, 553], "ζ = 1": [10, 10, 35, 35, 52, 52, 74, 78, 80, 80, 87, 87, 109, 117, 117, 121, 121, 149, 151, 151, 162, 162, 231, 248, 248, 264, 264, 345, 377, 424, 515, 554, 554, 555, 555, 556]}, "(ζ, ζ, 0)": {"ζ = 0": [0, 0, 0, 38, 38, 48, 50, 72, 93, 97, 97, 111, 120, 120, 120, 120, 136, 142, 149, 151, 158, 161, 209, 249, 249, 263, 307, 333, 357, 434, 496, 504, 554, 554, 555, 600], "ζ = 1/4*": [-24, 36, 37, 46, 50, 54, 58, 61, 62, 69, 72, 80, 90, 98, 101, 125, 158, 167, 193, 220, 226, 233, 249, 279, 304, 316, 321, 335, 367, 403, 455, 490, 514, 514, 570, 577], "ζ = 1/2": [-108, -106, -93, -92, 23, 49, 57, 58, 59, 60, 62, 62, 62, 91, 94, 148, 161, 209, 217, 238, 258, 260, 281, 293, 304, 379, 420, 420, 423, 423, 428, 428, 435, 479, 530, 545]}, "(0, 0, ζ)": {"ζ = 0": [0, 0, 0, 38, 38, 48, 48, 72, 72, 97, 97, 97, 111, 120, 120, 120, 120, 149, 151, 158, 158, 184, 209, 249, 249, 263, 263, 350, 357, 452, 496, 554, 554, 555, 555, 561], "ζ = 1/2*": [7, 7, 36, 36, 42, 50, 50, 74, 74, 92, 93, 93, 111, 118, 118, 121, 121, 149, 151, 160, 160, 165, 223, 249, 249, 264, 264, 346, 367, 438, 506, 554, 554, 555, 555, 559], "ζ = 1": [10, 10, 35, 35, 52, 52, 74, 78, 80, 80, 87, 87, 109, 117, 117, 121, 121, 149, 151, 151, 162, 162, 231, 248, 248, 264, 264, 345, 377, 424, 515, 554, 554, 555, 555, 556]}}, "density_of_states": {"bin_width_cm-1": 40, "percent_of_modes": [3, 23, 11, 8, 6, 6, 9, 4, 4, 3, 5, 4, 4, 5, 3], "percent_imaginary": 3.9}, "mean_frequency_cm-1": null, "zero_point_energy_meV_per_atom": null, "vibrational_entropy_J_per_K_mol_atoms": null, "isochoric_heat_capacity_J_per_K_mol_atoms": null}, "ground_state": {"method": "r²SCAN", "program": "our DFT code", "energy_above_hull_meV_per_atom": 28, "magnetic_order": "none"}, "notes_on_the_results": {"notes": ["There are imaginary modes at 2 of the 4 wavevectors that were calculated. The lowest calculated mode is 108i cm⁻¹ at q = (1/2, 1/2, 0). It has 100% of its kinetic energy on F, and moves the atoms mostly perpendicular to c. F moves furthest. So the crystal would distort at 0 K, unless zero-point motion prevents it. Heat can make such a structure stable, which harmonic phonons can't show.", "The sums over the modes don't count as values, since they need every mode to be real. With every imaginary mode, which is 3.9% of all, taken as a real one of the same size, the sums over the zone give a mean frequency of 223 cm⁻¹, a zero-point energy of 41.5 meV per atom, and at 298 K an entropy of 33.1 and a heat capacity of 21.9 J/(K·mol of atoms)."]}, "run_times": {"this_property": ["Our DFT code, r²SCAN single point (12 atoms, 200 k-points): 12 s on 4 vCPUs (AMD EPYC).", "Our DFT code, r²SCAN single point, 37 runs: from 10 s (12 atoms, 200 k-points) to 27 s (24 atoms, 100 k-points) on 16 vCPUs (AMD EPYC), summing to 11 min.", "Our DFT code, r²SCAN DFPT permittivity and Born charges with their ground state (12 atoms, 100 k-points, further k-points of its own for the field's response): 13 s on 16 vCPUs (AMD EPYC).", "phonopy, phonon spectrum and thermal properties from given force constants (12 atoms): 3 s on 4 vCPUs (AMD EPYC).", "phonopy, phonon density of states from given force constants (12 atoms): 2 s on 4 vCPUs (AMD EPYC).", "phonopy, phonon dispersion from given force constants (12 atoms): 2 s on 4 vCPUs (AMD EPYC).", "Together these used 3.1 vCPU-hours."]}}